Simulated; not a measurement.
{"formula": "Fe2RhPd", "space_group": "P4/mmm", "property": "relaxed structure and formation energy", "method": {"name": "r²SCAN", "program": "dft", "known_error": "On magnetic metals in our tests, it missed measured formation enthalpies by 0.08 eV per atom and volumes by 2% on average. Its competing phases and elements may have used any of our builds. Put on one zero, their energies agreed within 0.13 meV per atom in nine of ten, but about one magnetic run in fifty ended in another state."}, "notes": ["A learned potential took the relaxation's first steps, and DFT finished it. No distortion of lower symmetry was looked for, except any that an order of spins or orbitals brings, so the crystal may be unstable against one.", "The hull is built from a list of measured and predicted phases of these elements, in the same method. Most of those were relaxed by a learned potential and then loosely by DFT, which in a few left the potential's cell as it was.", "In our tests the cohesive energies of 22 transition metals missed by 0.4 eV per atom on average, and a compound carries its elements' errors in proportion.", "The states at the Fermi level are averaged over about 0.1 eV.", "The formation energy is relative to ferromagnetic bcc Fe, fcc Rh and fcc Pd (ferromagnetic in r²SCAN, unlike the real metal; the moments lower that metal by about 10 meV per Pd atom).", "Our list of phases has no other structure of this formula, so none was compared.", "r²SCAN puts the magnetic metals Cr, Fe and Co too low in energy beside many of their compounds, so one that has been made can seem unstable, most of all where that element is among its competing phases. In our tests, the formation energies of CoSb, Co₂P, Zr₂Co, HfCo₂, FeGe, FeSi and Cr₃Si lay about 0.1 to 0.2 eV per atom above measured ones, but those of Pt's alloys with Cr or Fe (CrPt₃, FePt, FePt₃ and Fe₃Pt) lay about as far below.", "The calculation leaves out spin–orbit coupling, which is strong on Rh, and can change or remove the moments, and with them the order and any gap.", "r²SCAN can give a metal moments that are too large, or that the real one lacks, and can choose the wrong order."], "structure": {"cell": {"a": 4.003, "c": 3.402}, "sites": [["Fe", "2e", 0, 0.5, 0.5], ["Rh", "1a", 0, 0, 0], ["Pd", "1c", 0.5, 0.5, 0]], "relaxed_in": "r²SCAN", "before_relaxation": {"source": "a calculated one from the Alexandria database", "space_group": "P4/mmm", "cell": {"a": 3.913, "c": 3.59}, "sites": [["Fe", "2e", 0, 0.5, 0.5], ["Rh", "1a", 0, 0, 0], ["Pd", "1c", 0.5, 0.5, 0]]}}, "values": {"formation_energy_eV_per_atom": -0.13, "energy_above_hull_meV_per_atom": 67, "cohesive_energy_eV_per_atom": 4.85, "band_gap_eV": 0.0, "states_at_fermi_level_per_eV_per_atom": 0.77, "unenhanced_sommerfeld_coefficient_mJ_per_K2_per_mol_of_atoms": 1.81, "density_g_per_cm3": 9.78, "volume_Å3_per_atom": 13.63, "magnetic_order": "ferromagnetic", "kind_of_order_is_decided_in_this_method": true, "net_moment_μB_per_formula_unit": 7.9, "dimensions_of_bonding": 3, "is_polar": false, "nearest_neighbours_Å": {"Fe–Pd": 2.63, "Fe–Rh": 2.63}, "neighbours": {"Fe": "4 Rh at 2.63 Å, 4 Pd at 2.63 Å and 4 Fe at 2.83 Å [cuboctahedron]", "Rh": "8 Fe at 2.63 Å and 4 Pd at 2.83 Å [cuboctahedron]", "Pd": "8 Fe at 2.63 Å and 4 Rh at 2.83 Å [cuboctahedron]"}, "shortest_distances_of_other_pairs_Å": {"Rh–Rh": 3.4, "Pd–Pd": 3.4}, "lowest_mixture_of_other_formulas": [{"formula": "FePd2", "space_group": "I4/mmm", "share_of_atoms": 0.375, "formation_energy_eV_per_atom": -0.161, "structure_is_from": "Alexandria"}, {"formula": "Fe5Rh3", "space_group": "Cmmm", "share_of_atoms": 0.375, "formation_energy_eV_per_atom": -0.212, "structure_is_from": "Alexandria"}, {"formula": "Fe9Rh7", "space_group": "Pm-3m", "share_of_atoms": 0.25, "formation_energy_eV_per_atom": -0.226, "structure_is_by_analogy": true}], "energy_above_that_mixture_meV_per_atom": 67}, "run_times": {"relaxation_and_ground_state": ["The learned potential PET-OMat, first guess at the structure, which DFT may not use (4 atoms): 9 s on 4 vCPUs (Intel Xeon).", "r²SCAN single point, 16 runs: from 5 s (4 atoms, 784 k-points, light settings) to 73 s (8 atoms, 810 k-points, spin-polarised) on 4 vCPUs, summing to 6.7 min.", "r²SCAN relaxation (4 atoms, 686 k-points, spin-polarised, 7 steps): 24 s on 4 vCPUs (Intel Xeon).", "r²SCAN relaxation, 4 runs (spin-polarised): from 8 s (8 atoms, 360 k-points, 2 steps) to 29 s (4 atoms, 3,744 k-points, 6 steps) on 16 vCPUs, summing to 72 s.", "r²SCAN single point (4 atoms, 784 k-points, spin-polarised, light settings): 20 s on 4 vCPUs (AMD EPYC).", "r²SCAN single point with band energies (4 atoms, 3,744 k-points, bands at 354 k-points, spin-polarised): 15 s on 16 vCPUs (Intel Xeon).", "Together these used 54 vCPU-minutes."]}}